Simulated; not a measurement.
{"formula": "Cs2KMnCl6", "space_group": "I4/mmm", "property": "refractive index and optical absorption", "method": {"name": "r²SCAN+U+rVV10 by independent particles, moved to HSE06's gap, without excitons, local fields, phonons or spin–orbit coupling", "program": "dft", "known_error": "We have no test on magnets, and in our tests on 54 other crystals with direct gaps over 1.2 eV, it missed the refractive index measured below the gap by 3% on average."}, "notes": ["HSE06 can hold up moments and open a false gap in a compound that is really a metal, as many with one d electron or a mixed valence are.", "The onsets share the error of HSE06's gap. In our tests on 44 magnetic insulators of 3d metals, HSE06 missed the measured gap, mostly an edge of absorption, by 0.7 eV on average, and was usually too wide.", "Coordinates of k are in the reciprocal axes of the conventional cell.", "The remaining notes are on the crystal's structure and ground state.", "In our tests on five chlorides and bromides, the gap in r²SCAN with a U was up to 1.5 eV too narrow.", "r²SCAN+U+rVV10 can choose the wrong magnetic order, or give one to a crystal that really has none."], "caution": "Some of these results are doubtful; see the notes after them.", "values": {"refractive_index_at_long_wavelengths": 1.75, "electronic_permittivity": 3.06, "refractive_index_at_589_nm": 1.74, "refractive_index_at_589_nm_by_polarisation": {"across c": 1.81, "along c": 1.6}, "birefringence_at_long_wavelengths": 0.109, "birefringence_at_589_nm": 0.212, "abbe_number": null, "onset_of_direct_absorption_at_1_per_μm_eV": 1.73, "onset_above_band_gap_eV": 0.07, "onset_of_direct_absorption_at_10_per_μm_eV": 2.88, "direct_absorption_at_589_nm_per_μm": 2.1, "efficiency_of_an_ideal_solar_cell_0.5_μm_thick_by_direct_absorption_percent": 18.5}, "structure": {"cell": {"a": 7.406, "c": 10.983}, "sites": [["Cs", "4d", 0, 0.5, 0.25], ["K", "2a", 0, 0, 0], ["Mn", "2b", 0, 0, 0.5], ["Cl", "4e", 0, 0, 0.2661], ["Cl", "8h", 0.2795, 0.2795, 0]], "relaxed_in": "r²SCAN+U+rVV10 (U = 1.7 eV on Mn)", "starting_structure": "a calculated one from the Open Quantum Materials Database"}, "ground_state": {"method": "r²SCAN+U+rVV10", "program": "dft", "energy_above_hull_meV_per_atom": 13, "magnetic_order": "ferromagnetic", "kind_of_order_is_decided_in_this_method": false}, "notes_on_the_results": {"notes": ["Every transition is moved up by 1.13 eV, which makes the least direct gap 1.71 eV, as in HSE06. The band gap in HSE06 is 1.67 eV, and without phonons nothing is absorbed between the two.", "The transition across r²SCAN+U+rVV10's least direct gap, at the zone-boundary point k = (0.5, 0.5, 0.5), is weak: its Kane energy 2|p|²/m is 0.05 eV, as a mean over polarisations (0.00 across c and 0.14 along c). The first transition at that point whose mean Kane energy is 1 eV or more lies 2.94 eV higher.", "Some polarisation reaches 1 per μm at 1.71 eV, and at 1.84 eV all of them do, a spread of 0.13 eV. By axis, it is first reached at 1.84 eV across c and 1.71 eV along c.", "Up to 9 eV, the mean ε₂, smoothed by 0.1 eV, has 7 peaks, of which the lowest in energy and the most prominent are 0.44 at 2.0 eV, 0.93 at 3.4 eV, 2.8 at 5.0 eV and 1.8 at 6.3 eV.", "Light of 589 nm lies above the direct gap, so the index there is the real part of a complex one, which we haven't tested and which can change fast with the wavelength. The mean index doesn't rise from 656 nm to 486, where it is 1.83 and 1.83, so it has no Abbe number.", "Sunlight (AM1.5G) offers 23.5 mA/cm² above the band gap of 1.67 eV, of which a film 500 nm thick on a mirror, with no reflection at its front, absorbs 14.9. With only the radiative loss of a perfect absorber with that gap, a film's efficiency would be 18.5%. That is as uncertain as the absorption near the edge.", "The shift exceeds the gap that it corrects, so the strength of the absorption near the edge is uncertain. Where that absorption is strong, the index is uncertain too, even at long wavelengths. In a magnet one shift for all transitions is crude, and those within an ion's own shell, which colour many such crystals, are missing.", "The remaining notes are on the crystal's structure and ground state.", "The magnetic order is undecided, since the lowest states are too close to rank with confidence. The spins lie 7.4 Å or more apart and hardly couple, so they would be paramagnetic at all but the lowest temperatures.", "The gap depends on the order: in r²SCAN+U+rVV10 and on the same k-points, another state, with opposed spins and no net moment, has a gap that is 0.11 eV wider."]}, "run_times": {"this_property": ["HSE06 single point with band energies (10 atoms, 3×3×3 k-mesh, bands at 4 k-points, spin-polarised): 18 s on 16 vCPUs (AMD EPYC).", "r²SCAN+U+rVV10 single point with independent-particle optics (10 atoms, 128 k-points, 103 bands, k·p interpolation between the k-points, spin-polarised): 72 s on 4 vCPUs (AMD EPYC).", "r²SCAN+U+rVV10 single point with independent-particle optics (10 atoms, 128 k-points, 1 k-point for the optics, 22 empty bands, spin-polarised): 45 s on 4 vCPUs (AMD EPYC).", "Together these used 13 vCPU-minutes."]}}